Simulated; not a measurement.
{"step": "IrO(Me-amd)* → IrO* + Me-amd*", "abbreviations": {"Me-amd": "N,N'-dimethylacetamidinate, C4H9N2"}, "face": "Ir(111)", "about": "Part of a network of reactions for the thermal atomic layer deposition of Ir on itself. The slab was cut from the crystal at rev-vdW-DF2's lattice (a = 3.859 Å), and is 11.1 Å thick, with its lowest 67% of atoms held. In rev-vdW-DF2's tests of this slab with Cl, CO and an adatom, a finer k-mesh than the energies' moved an energy of adsorption by up to 0.02 eV (1.0%), a wider cell (where the site was the same) by 0.05 eV (2.3%), and more held layers by 0.06 eV (2.9%), where the percentages are of those energies' mean size.", "method": "Plane-wave PAW DFT in our DFT code. rev-vdW-DF2 made the structures and vibrations, from starts that learned potentials proposed, and r²SCAN+rVV10, optB88-vdW and RPBE are single points on those structures. optB88-vdW is close kin to rev-vdW-DF2, so their agreement shows little, and RPBE has no dispersion, so it binds large fragments too weakly. A star marks what is adsorbed. Each fragment is alone in its cell on a clean face, where a film that grows is crowded and rough. Energies are electronic, with no zero-point energy unless they say so. The slab is Ir96, with its lowest 64 atoms held, in a cell of 1.03 nm² by 30 Å, with a dipole correction. Its k-mesh is 2×2 shifted for structures and 3×3 shifted for energies, which are extrapolated from a Gaussian smearing of 0.2 eV. Each energy had a search for lower electronic states. rev-vdW-DF2's also tested for a magnet, and the other methods have spin only where it found one. Wavenumbers are with the slab held still, so by the reduced mass the stretch of a bond to one of its atoms is too low, by up to about half where that atom is much the lighter. Reactants and products are each at their lowest found, and apart, from runs that aren't among those timed here. Atoms count as bonded within 1.22 times the sum of their covalent radii plus 0.1 Å, and hollows of different stacking aren't told apart.", "search": "The learned potential PET-MAD began 32 scans, and refined the lowest, which it also tried at 24 other places. Another learned potential climbed from 32 copies of the lowest tops. DFT tried 3 of the lowest paths, and a lower one may exist. Moves between sites and conformers are taken to be faster than the step. One calculator jumped between all these structures, which is the likely cause of any warning on its trajectory's energy.", "known_errors": ["Against 15 barriers of small molecules on Ru, Rh, Ir and NiAl, derived from measurements (three are those of functionals that match molecular beams, one of them RPBE), the mean absolute error was 0.41 eV (46% of the mean size) in rev-vdW-DF2, 0.50 (55%) in r²SCAN+rVV10, 0.35 (39%) in optB88-vdW and 0.16 (18%) in RPBE. On average rev-vdW-DF2 put the 7 from the gas 0.56 eV (77%) too low, the 5 splittings on the surface 0.29 eV (31%) too low and the 3 recombinations 0.28 eV (22%) too high. In rev-vdW-DF2, 29 differences between them of over 0.2 eV (0.87 on average) were 58% off, and 86% had the right sign. So rev-vdW-DF2 missed our pass mark (0.2 eV and 25%, with differences under 50% off and 85% right in sign). RPBE met it. Trends between faces are barely tested. No measured case had a halogen, a precursor or a large ligand, or was on Mo or a silicide.", "In all 26 whole reactions that were checked against tabulated enthalpies (of metal halides, carbonyls and RuO₄), all four methods put the way from the gaseous precursor to the film too far uphill, by a mean 1.6 to 1.9 eV a molecule (47% to 57% of the mean size). Their spread doesn't show this error, and how it's shared among the steps is unknown.", "A random 162 steps were searched again on PET-MAD alone, about three times as hard and from another seed. In rev-vdW-DF2 its top was over 0.1 eV lower (about 14% of a typical barrier) in 24, and that much higher in 11. Only 10 of the lower ones were converged saddles that lead to the products, and those were at most 0.5 eV lower.", "As a test of the program alone, VASP made r²SCAN+rVV10 single points on the same structures for 1099 steps of smaller fragments without spin. Its barriers differed from our DFT code's by a mean 0.004 eV (0.6% of their mean size), and by at most 0.03."], "outcome": "The top is a saddle that was converged on DFT's forces, with a negative curvature along its mode. DFT relaxations from its two sides gave the structures before and after it. Those could stop at 0.05 eV/Å, so either may be a shelf and no true minimum.", "top_above_the_reactants_eV": {"rev-vdW-DF2": 0.13, "r²SCAN+rVV10": 0.16, "optB88-vdW": 0.11, "RPBE": 0.13, "range": "0.05 eV, 38% of their mean size (0.05 eV without RPBE)"}, "reaction_energy_eV": {"rev-vdW-DF2": -0.44, "r²SCAN+rVV10": -0.45, "optB88-vdW": -0.44, "RPBE": -0.65, "range": "0.21 eV, 42% of their mean size (0.01 eV without RPBE)", "signs": "agree"}, "rates": {"about": "By transition-state theory, at kT/h over the highest in free energy of the top and the two sides, with no tunnelling, diffusion or count of equivalent paths. Where two fragments meet, a constant is per site, and is to be multiplied by both coverages. The adsorbate's atoms vibrate harmonically on a rigid slab, with imaginary modes and those under 50 cm⁻¹ raised to that, which understates the entropy of what is loosely bound.", "°C": [200, 300, 400], "forward": {"rev-vdW-DF2_zero_point_change_to_the_top_eV": -0.02, "rev-vdW-DF2_prefactor_over_the_top_at_300_°C_per_s": "4.8e+12", "log10_rate_constant_per_s": {"rev-vdW-DF2": [11.5, 11.7, 11.9], "r²SCAN+rVV10": [11.1, 11.4, 11.6], "optB88-vdW": [11.7, 11.9, 12.0], "RPBE": [11.4, 11.7, 11.8], "range": [0.6, 0.5, 0.4], "range_without_RPBE": [0.6, 0.5, 0.4]}}, "backward": {"rev-vdW-DF2_zero_point_change_to_the_top_eV": -0.01, "rev-vdW-DF2_prefactor_over_the_top_at_300_°C_per_s": "1.4e+12", "log10_rate_constant_per_s": {"rev-vdW-DF2": [6.1, 7.1, 7.9], "r²SCAN+rVV10": [5.7, 6.8, 7.6], "optB88-vdW": [6.4, 7.4, 8.1], "RPBE": [3.8, 5.3, 6.3], "range": [2.6, 2.1, 1.8], "range_without_RPBE": [0.7, 0.6, 0.5]}}}, "in_rev-vdW-DF2": {"apart": {"IrO(Me-amd)*": "Ir to 3 Ir; N to 1 Ir (×2)", "IrO*": "Ir to 3 Ir", "Me-amd*": "N to 1 Ir (×2)"}, "along_the_path": {"before": {"eV_against_the_top_on_the_structures_mesh": -0.13, "parting_Ir1–N6_Å": 2.06, "bonded": "Ir to 3 Ir; N to 1 Ir (×2)"}, "top": {"eV_against_the_top_on_the_structures_mesh": 0.0, "parting_Ir1–N6_Å": 2.28, "bonded": "Ir to 3 Ir; N to 1 Ir (×2)"}, "after": {"eV_against_the_top_on_the_structures_mesh": -0.45, "parting_Ir1–N6_Å": 3.3, "bonded": "Ir to 3 Ir; N to 1 Ir (×2)"}}, "at_the_top": {"bonds_to_the_slab_Å": {"Ir1–Ir(s)": [2.48, 2.5, 2.69], "N6–Ir(s)": [2.13], "N12–Ir(s)": [2.07]}, "own_bonds_Å": {"Ir1–N6": 2.28, "C2–N6": 1.49, "N6–C7": 1.41, "C7–C8": 1.51, "C7–N12": 1.31, "N12–C13": 1.47, "Ir1–O17": 1.73}, "bader_charge_e": -0.12, "bader_charges_e": {"Ir1": 0.68, "C2": 0.28, "N6": -0.94, "C7": 0.94, "C8": 0.02, "N12": -1.05, "C13": 0.3, "O17": -0.69}, "work_function_eV": {"clean": 5.75, "with_it": 4.5}, "d_band_centre_of_the_bonded_atoms_when_clean_eV": -2.13, "largest_move_of_a_slab_atom_Å": 0.14, "wavenumbers_cm-1": "122i 57 73 82 97 128 130 147 175 181 186 230 245 265 289 357 391 470 521 559 612 792 865 938 995 1005 1071 1075 1083 1097 1122 1240 1356 1373 1384 1400 1406 1416 1425 1438 1467 1513 2918 2925 2951 2982 2995 3016 3022 3039 3066", "structure_Å": "Ir1 0.00 0.00 2.00; C2 -2.89 -0.47 2.96; H3 -3.82 -1.04 3.05; H4 -2.50 -0.20 3.95; H5 -3.10 0.46 2.41; N6 -1.90 -1.25 2.17; C7 -1.44 -2.41 2.83; C8 -1.27 -2.33 4.33; H9 -2.17 -2.67 4.85; H10 -1.05 -1.30 4.64; H11 -0.43 -2.95 4.65; N12 -1.14 -3.50 2.18; C13 -0.70 -4.67 2.97; H14 0.36 -4.56 3.25; H15 -0.80 -5.57 2.35; H16 -1.33 -4.80 3.86; O17 0.56 0.34 3.60; Ir(s) 0.42 -1.43 0.01; Ir(s) -1.10 1.09 0.04; Ir(s) 1.64 0.98 0.11; Ir(s) -2.42 -1.36 0.10; Ir(s) -1.08 -3.73 0.12"}}, "run_times": ["a search for a fragment's poses with the learned potential PET-MAD (113 atoms): 909 s on 16 vCPUs (AMD EPYC).", "a search for a step's saddles with the learned potential PET-MAD (113 atoms): 2,785 s on 16 vCPUs (Intel Xeon).", "rev-vdW-DF2 search for a saddle and its ends in our DFT code, with the learned potential PET-MAD choosing the steps, 2 runs (113 atoms): 1,902 to 2,541 s each on 16 vCPUs (Intel Xeon).", "rev-vdW-DF2 relaxation of a slab in our DFT code (96 atoms): 58 s on 16 vCPUs (AMD EPYC).", "rev-vdW-DF2 single point on a slab in our DFT code, with a search for lower electronic states, 3 runs (96 to 113 atoms): 37 to 543 s each on 16 vCPUs (AMD EPYC).", "r²SCAN+rVV10 single point on a slab in our DFT code, with a search for lower electronic states, 2 runs (96 to 113 atoms): 276 to 398 s each on 16 vCPUs (AMD EPYC, Intel Xeon).", "optB88-vdW single point on a slab in our DFT code, with a search for lower electronic states, 2 runs (96 to 113 atoms): 70 to 111 s each on 16 vCPUs (AMD EPYC).", "RPBE single point on a slab in our DFT code, with a search for lower electronic states, 2 runs (96 to 113 atoms): 52 to 61 s each on 16 vCPUs (AMD EPYC).", "searches for saddles and their ends with a learned potential, and not DFT (113 atoms): 8 s on one shared H100.", "rev-vdW-DF2 force constants of an adsorbate by finite differences in our DFT code, 3 runs (113 atoms): 1,037 to 1,737 s each on 16 vCPUs (AMD EPYC, Intel Xeon)."]}